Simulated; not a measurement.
{"formula": "LaZn5", "space_group": "Cmmm", "property": "plasma frequency and Fermi velocity", "method": {"name": "r²SCAN", "program": "The DFT code and BoltzTraP2 26.3.1", "known_error": "In our tests on 28 metals, its plasma frequencies missed the measured ones by 13% in the median and were mostly too high, most of all in the magnets Fe and FeSn, at 1.7 and 2.6 times the measured."}, "notes": ["BoltzTraP2 interpolated the bands from 2071 irreducible k-points. The sums over the Fermi surface are at 300 K, without spin–orbit coupling. The plasma frequency is Drude's, unscreened. All electrons are taken to have one mean free path λ, which isn't calculated. Correlations that make electrons heavier are left out."], "caution": "The crystal's structure or ground state is in some doubt; see the notes after the results.", "values": {"plasma_frequency_eV": 4.89, "rms_fermi_velocity_1e5_m_per_s": 6.67, "resistivity_times_mean_free_path_1e-16_ohm_m2": 14.7, "lowest_plasma_frequency_eV": 4.54, "highest_plasma_frequency_eV": 5.47, "resistivity_times_mean_free_path_along_best_axis_1e-16_ohm_m2": 12.3, "resistivity_times_mean_free_path_along_worst_axis_1e-16_ohm_m2": 16.7}, "structure": {"cell": {"a": 5.128, "b": 9.814, "c": 4.536}, "sites": [["La", "2a", 0, 0, 0], ["Zn", "2c", 0.5, 0, 0.5], ["Zn", "4i", 0, 0.3292, 0], ["Zn", "4j", 0, 0.2255, 0.5]], "relaxed_in": "r²SCAN", "starting_structure": "a guess, made by putting other elements into a known structure and scaling its cell"}, "ground_state": {"method": "r²SCAN", "program": "dft", "energy_above_hull_meV_per_atom": 248, "magnetic_order": "none"}, "notes_on_the_results": {"notes": ["The plasma frequency is 5.47 eV along a, 4.59 along b and 4.54 along c, with a root mean square of 4.89. On their own k-mesh, these sums have 0.39 states per eV and atom at the Fermi level.", "The resistivity times λ is 12.3 × 10⁻¹⁶ Ω m² along a, 15.9 along b and 16.7 along c, with a harmonic mean of 14.7.", "The remaining notes are on the crystal's structure and ground state.", "The crystal's relaxation moved far from the starting structure.", "Another structure of this formula, a measured one (COD 2233312) in space group P6/mmm, lies 247 meV per atom below the crystal."]}, "run_times": {"this_property": ["r²SCAN single point with band energies (6 atoms, 420 k-points, bands at 117 k-points): 15 s on 4 vCPUs (Intel Xeon).", "r²SCAN single point with band energies, 6 runs (6 atoms, 420 k-points): from 4 s (bands at 316 k-points) to 25 s (bands at 2,071 k-points) on 16 vCPUs, summing to 79 s.", "BoltzTraP2, band interpolation and Boltzmann transport, 4 runs (6 atoms): from 6 s (4 bands, 117 irreducible k-points) to 26 s (5 bands, 2,071 irreducible k-points) on 4 vCPUs (AMD EPYC), summing to 50 s.", "Together these used 25 vCPU-minutes."]}}